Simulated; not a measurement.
{"formula": "YbRh3B2", "space_group": "P6/mmm", "property": "phonon-limited electrical resistivity", "method": {"name": "An attempt at harmonic phonons and their coupling to the electrons by linear response in r²SCAN, without spin–orbit coupling, and then at the Boltzmann equation, whose result our own script scales to the converged plasma energy", "program": "dft", "known_error": "In our tests it gave 0.35 to 1.6 times the measured resistivities of 37 compounds, and typically 0.85 times, but no crystal in those tests has f electrons among its bands."}, "notes": ["The DFT code relaxed the crystal again in r²SCAN, where its volume is the same. Linear response gave its harmonic phonons and their coupling to the electrons, on a mesh that stands for a supercell 17 Å wide. The electrons' smearing of 0.4 eV, with which the phonons were calculated, can hide a weak charge-density wave. For the sums over the Fermi surface, the phonons and their coupling were interpolated onto a much denser mesh.", "The remaining notes are on the crystal's structure and ground state.", "r²SCAN binds trivalent Yb too weakly, by about 0.6 eV for each Yb atom beyond its usual error, and divalent YbCl₂ by 0.4, in our tests against measurement. It also puts Yb's filled 4f levels too high, which narrows the gap of a compound of divalent Yb or closes it."], "caution": "The crystal's structure or ground state is in some doubt; see the notes after the results.", "structure": {"cell": {"a": 5.532, "c": 2.936}, "sites": [["Yb", "1a", 0, 0, 0], ["Rh", "3g", 0.5, 0, 0.5], ["B", "2c", "1/3", "2/3", 0]], "relaxed_in": "r²SCAN", "starting_structure": "a calculated one from the Materials Project"}, "values": {"resistivity_300K_microohm_cm": null}, "ground_state": {"method": "r²SCAN", "program": "dft", "energy_above_hull_meV_per_atom": 0, "magnetic_order": "antiferromagnetic", "kind_of_order_is_decided_in_this_method": false}, "notes_on_the_results": {"notes": ["No value is given. The ground state has moments, which a run in PBEsol didn't keep, and this calculation is of the crystal without them.", "Its λ differs by 87% between two sets of meshes. There were 3 runs, in which the phonons' mesh, the k-points and the Fermi surface's mesh stood for supercells of the following widths. At 11, 33 and 88 Å, the interpolated phonons lacked their usual correction, and λ was 2.59. At 15, 29 and 117 Å, the interpolated phonons lacked their usual correction, and λ was 0.081. At 17, 33 and 100 Å, the interpolated phonons lacked their usual correction, and λ was 0.64. No larger mesh was tried, by our limits on a calculation's memory and time. The run's numbers follow all the same. They may be far off.", "By the Boltzmann equation, phonons give a perfect crystal 56.0 μΩ cm at 300 K, as the inverse of its mean conductivity. It is 65.6 in the plane of a and b, and 43.2 along c.", "Carriers, in r²SCAN: a plasma energy of 2.94 eV, 0.22 states per eV per atom at the Fermi level, and a root mean square speed of 0.44 × 10⁶ m/s. The plasma energy is a root mean square over directions. It is 2.58 in the plane of a and b, and 3.55 along c. The density of states is averaged over much less than 0.1 eV, and a mean over that range differs from it.", "Scattering: λ = 0.64, and λ_tr = 0.77 with each collision counted by how much it turns the current. Half of λ_tr comes from phonons under 31.5 meV. The lifetime, by Drude's formula, is 10.1 fs.", "In μΩ cm, the resistivity is 1207 λ_tr over the square of the plasma energy in eV, times 0.81 for how fully 300 K excites the phonons, and times 0.64 for the rest: the current favours the states that scatter least, and the bands change within kT of the Fermi level. With only the temperature and the phonons' excitation changed, as in Ziman's formula, it rises by 0.458% per K at 300 K, and falls to 4.67 μΩ cm at 77 K, where that formula errs high. Half of the resistivity at 77 K comes from phonons under 19.1 meV.", "The mean free path, weighted by the current, is 7.04 nm. A square wire 8 nm wide along c, the best of three directions at right angles, would have 65.6 μΩ cm, if its walls scatter every electron diffusely. Wires in other directions may differ: in our two tests on cubic metals, they gave up to 7% more in NiAl, and about twice as much in ReO₃.", "By Drude's formula, the resistivity is scaled from the plasma energy on the Fermi surface's mesh to the converged one. The mean free path isn't scaled, and its change with the mesh isn't given. With an eighth of the points on the mesh for the Fermi surface, the resistivity comes out 6% higher, and changes by up to 7% along single directions, and the wire's differs by 11%. That is usually mostly the coarser mesh's own error, and no error bar. The full mesh's density of states is within 3% of the converged one. These numbers are from the run at 17, 33 and 100 Å. The usual correction of the interpolated phonons, from a finer mesh of k-points, couldn't be had, so they are interpolated plainly, which can put λ a fifth or more off.", "r²SCAN treats the f electrons of Yb as ordinary band electrons, which is wrong where they are nearly localised. Their repulsion, which is left out, makes them heavier and scatters the carriers, so the real resistivity may be several times higher. Semilocal functionals put Yb's filled 4f levels too high, which makes metals of some of its compounds that are really insulators, and this may be one. Spin–orbit coupling is left out, which may matter with Yb.", "The remaining notes are on the crystal's structure and ground state.", "The magnetic order is undecided, since the lowest states are too close to rank with confidence. DFT often gives a metal weak moments that the real one lacks, so this one's may not be real.", "Spin–orbit coupling takes the ground state's density of states at the Fermi level from 0.65 to 1.09 per eV per atom. So large a change may come from a sharp peak, and is then unreliable."]}, "run_times": {"this_property": ["r²SCAN single point, 2 runs (6 atoms): 8 s (128 k-points) and 13 s (1,377 k-points) on 4 vCPUs (Intel Xeon).", "r²SCAN relaxation (6 atoms, 637 k-points, 4 steps): 21 s on 4 vCPUs (Intel Xeon).", "r²SCAN DFPT electron–phonon coupling with its ground state, Boltzmann resistivity and Eliashberg equations (6 atoms, 432 k-points, 16-point q-mesh, 8,192-point fine k- and q-mesh): 2.3 h on 16 vCPUs (Intel Xeon).", "r²SCAN DFPT electron–phonon coupling with its ground state, Boltzmann resistivity and Eliashberg equations, 2 runs (6 atoms): 2.7 h (432 k-points, 54-point q-mesh, 11,664-point fine k- and q-mesh) and 3.5 h (360 k-points, 45-point q-mesh, 23,040-point fine k- and q-mesh) on 60 vCPUs (Intel Xeon).", "Together these used 409 vCPU-hours."]}}